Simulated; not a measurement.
{"reaction": "Si(NMe2)3(OEt) → Si(NMe2)2(OEt) + NMe2", "what": "Loss of NMe2 from tris(dimethylamino)(ethoxy)silane as a radical, in the gas", "ligands": {"NMe2": "dimethylamido", "OEt": "ethoxo"}, "about": "Each species is calculated as one uncharged molecule in vacuum, in its lowest form found, whatever its form in a real solid, liquid or vapour. Molecules are chosen to fill series, and some have never been made.", "series": ["Loss of NMe2 from M(NMe2)3(OEt) as a radical, in the gas", "Loss of X from Si(OEt)X3 as a radical, in the gas", "Loss of NMe2 from Si(NMe2)3Z as a radical, in the gas"], "method": {"program": "The DFT code, in Gaussian basis sets, with all electrons and scalar relativity (X2C).", "structures": "Shapes, conformers and spins were searched with the learned potential OrbMol-v2. The lowest few of each spin were then relaxed in PBE0-D3(BJ), which also gave the harmonic vibrations. That used x2c-TZVPPall on C and H, and the energies' basis on other atoms.", "energies": "Single points on those structures, each with a search for lower electronic states, in x2c-TZVPPall (quadruple zeta from K on) with added diffuse functions, and with no counterpoise correction. Open shells are unrestricted, and so is a singlet where that lowers it. Each species has the spin that is lowest in ωB97M-V, which is the main method. ωB97M(2) is a double hybrid.", "CCSD(T)": "On restricted Hartree–Fock orbitals, in x2c-TZVPPall, plus MP2's change on going to x2c-QZVPPall with added diffuse functions. Hf to Hg instead have cc-pwCVTZ-PP and cc-pwCVQZ-PP, with core potentials. The valence is correlated, with any shells just under it, and the rest is frozen. It isn't extrapolated to a complete basis.", "thermal_terms": "An ideal gas at 1 bar, of rigid rotors with PBE0-D3(BJ)'s unscaled harmonic vibrations. The entropy of modes under about 100 cm⁻¹ is damped by Grimme's formula. Only one conformer counts, so entropies and free energies of floppy molecules are rough. All the methods share these terms, and the spin–orbit shift.", "charges_and_bond_orders": "Intrinsic charges and spin populations come from the DFT code's own form of intrinsic atomic orbitals, and bond orders are Wiberg–Mayer indices in similar orbitals.", "spin_orbit_coupling": "Only degenerate radicals' first-order lowering is counted, from their PBE0 orbitals, or for a free atom from the DFT code's built-in PBE atom."}, "check_against_measurements": "This reaction counts as unchecked, as the check had too few cases like it. On 36 measured main-group bond enthalpies (nearly all to H, halogens or alkyls, and none of them to Ga or In), ωB97M-V is off by a mean of 10 kJ/mol (3.1%), and passes the marks that were set beforehand.", "check_of_the_search": "Of 139 random reactions that were searched again, with 2.5 times the effort and other random starts, 0 of 263 species and 2 of 32 saddles came out over 4 kJ/mol lower. The largest fall in a barrier was 41 kJ/mol (13%). The reaction enthalpies moved by a mean of 0.1 kJ/mol (0.04%). That leaves out 1 whose repeat hadn't ended.", "products_less_reactants": {"enthalpy_at_298_K_kJ_per_mol": {"ωB97M-V": 428.7, "PBE0-D3(BJ)": 396.4, "r²SCAN-D4": 379.7, "ωB97M(2)": 425.8, "CCSD(T)": 423.2}, "agreement": "The 5 values agree on its sign. They span 49 kJ/mol, or 11% of ωB97M-V's.", "its_parts_kJ_per_mol": {"ωB97M-V electronic energy": 443.0, "spin–orbit shift": 0.0, "PBE0-D3(BJ) zero-point energy": -18.0, "heating to 298 K": 3.7}, "PBE0-D3(BJ)_entropy_at_298_K_J_per_mol_K": 211, "ωB97M-V_Gibbs_energy_at_1_bar_kJ_per_mol": {"298 K": 366, "500 K": 323, "700 K": 282}, "D3(BJ)_dispersion's_part_of_PBE0's_value_kJ_per_mol": 24.6}, "the_broken_bond_in_PBE0-D3(BJ)": {"ligand": "NMe2", "distances_Å": {"Si–N": 1.718}, "bond_order": 0.82, "relaxed_force_constant_N_per_m": 420, "ligand's_intrinsic_charge_e": -0.37, "ligand's_Bader_charge_e": -0.79, "electronic_energy_to_part_the_unrelaxed_fragments_kJ_per_mol": 419, "their_relaxation_afterwards_kJ_per_mol": {"the rest": -8, "the ligand": -1}}, "ceilings_on_the_rate": {"method": "A rough ceiling, as no path was searched: the equilibrium constant, times the rate at which the two products would rejoin if every collision of hard spheres 5 Å across did so, and at most kT/h. A barrier to rejoining, a change of spin or the need to line up makes the real rate lower, perhaps by powers of ten. It's the forward rate alone, in the high-pressure limit, so a small molecule at a reactor's pressure can be far slower, and a surface far faster. The rates aren't checked against measurements, and an error of 10 kJ/mol changes one 8-fold at 300 °C. The methods share their entropies, whose error can be tenfold too, and isn't in the spread.", "200 °C": {"log10_of_the_rate_per_s": {"ωB97M-V": -26.5, "PBE0-D3(BJ)": -22.9, "r²SCAN-D4": -21.1, "ωB97M(2)": -26.2, "CCSD(T)": -25.9}, "spread_across_methods_in_powers_of_ten": 5.4, "in_ωB97M-V": {"set_by": "the products' parting", "ΔH_kJ_per_mol": 428, "log10_of_the_prefactor_of_exp(−ΔH/RT)_per_s": 20.7}}, "300 °C": {"log10_of_the_rate_per_s": {"ωB97M-V": -18.3, "PBE0-D3(BJ)": -15.3, "r²SCAN-D4": -13.8, "ωB97M(2)": -18.0, "CCSD(T)": -17.8}, "spread_across_methods_in_powers_of_ten": 4.5, "in_ωB97M-V": {"set_by": "the products' parting", "ΔH_kJ_per_mol": 427, "log10_of_the_prefactor_of_exp(−ΔH/RT)_per_s": 20.6}}, "400 °C": {"log10_of_the_rate_per_s": {"ωB97M-V": -12.5, "PBE0-D3(BJ)": -10.0, "r²SCAN-D4": -8.7, "ωB97M(2)": -12.3, "CCSD(T)": -12.1}, "spread_across_methods_in_powers_of_ten": 3.8, "in_ωB97M-V": {"set_by": "the products' parting", "ΔH_kJ_per_mol": 426, "log10_of_the_prefactor_of_exp(−ΔH/RT)_per_s": 20.5}}}, "species": [{"species": "Si(NMe2)3(OEt)", "name": "tris(dimethylamino)(ethoxy)silane", "formula": "C8H23N3OSi", "spin": "singlet", "starts_relaxed": {"by the learned potential": 40, "by DFT, until clearly higher": 2}, "in_PBE0-D3(BJ)": {"bonds_to_the_centre": [{"ligand": "NMe2", "count": 2, "distances_Å": {"Si–N": 1.708}, "bond_order": 0.82, "relaxed_force_constant_N_per_m": 437, "ligand's_intrinsic_charge_e": -0.36}, {"ligand": "NMe2", "count": 1, "distances_Å": {"Si–N": 1.718}, "bond_order": 0.82, "relaxed_force_constant_N_per_m": 420, "ligand's_intrinsic_charge_e": -0.37}, {"ligand": "OEt", "count": 1, "distances_Å": {"Si–O": 1.647}, "bond_order": 0.74, "relaxed_force_constant_N_per_m": 439, "ligand's_intrinsic_charge_e": -0.46}], "angles_degrees": {"N–Si–N": [105, 111, 115], "N–Si–O": [103, 108, 115]}, "centre's_charge_e": {"intrinsic": 1.56, "Bader": 3.18}, "dipole_moment_D": 0.94, "highest_filled_level_eV": -5.91, "orbital_gap_eV": 5.67, "zero_point_energy_kJ_per_mol": 842.1, "entropy_at_298_K_J_per_mol_K": 572, "strongest_harmonic_infrared_bands_[cm⁻¹,km/mol]": [[1028, 395], [1337, 185], [2968, 197], [2976, 328], [3015, 351]], "atoms_Å": "Si 0.000 0.000 0.000; C 1.314 -2.235 -0.857; N 0.938 -0.873 -1.130; C 1.641 -0.289 -2.242; H 2.373 -2.329 -0.574; H 1.153 -2.872 -1.736; H 0.717 -2.643 -0.040; H 1.471 -0.869 -3.158; H 2.729 -0.258 -2.075; H 1.292 0.727 -2.416; C 2.367 0.548 1.318; N 0.935 0.413 1.380; C 0.372 0.956 2.590; H 2.687 1.601 1.342; H 2.846 0.045 2.167; H 2.751 0.102 0.401; H -0.710 0.824 2.602; H 0.783 0.454 3.477; H 0.584 2.029 2.700; C -1.325 -1.754 1.717; N -1.366 -0.837 0.607; C -2.560 -0.970 -0.190; H -0.387 -1.655 2.262; H -2.149 -1.565 2.418; H -1.417 -2.799 1.386; H -3.457 -0.772 0.412; H -2.546 -0.263 -1.018; H -2.663 -1.982 -0.608; C -0.028 3.518 -0.141; C -1.078 2.442 -0.302; O -0.538 1.278 -0.889; H 0.415 3.763 -1.108; H -0.468 4.426 0.277; H 0.769 3.183 0.524; H -1.537 2.211 0.668; H -1.881 2.794 -0.956"}}, {"species": "Si(NMe2)2(OEt)", "name": "bis(dimethylamido)(ethoxo)silicon", "formula": "C6H17N2OSi", "spin": "doublet", "⟨S²⟩_in_ωB97M-V": 0.752, "starts_relaxed": {"by the learned potential": 32, "by DFT, until clearly higher": 3}, "in_PBE0-D3(BJ)": {"bonds_to_the_centre": [{"ligand": "NMe2", "count": 2, "distances_Å": {"Si–N": 1.717}, "bond_order": 0.93, "relaxed_force_constant_N_per_m": 411, "ligand's_intrinsic_charge_e": -0.31}, {"ligand": "OEt", "count": 1, "distances_Å": {"Si–O": 1.656}, "bond_order": 0.79, "relaxed_force_constant_N_per_m": 410, "ligand's_intrinsic_charge_e": -0.46}], "angles_degrees": {"N–Si–N": [108], "N–Si–O": [103, 116]}, "centre's_charge_e": {"intrinsic": 1.12, "Bader": 2.37}, "centre's_intrinsic_spin_population": 0.72, "dipole_moment_D": 0.87, "highest_filled_level_eV": -5.0, "orbital_gap_eV": 3.55, "zero_point_energy_kJ_per_mol": 621.4, "entropy_at_298_K_J_per_mol_K": 504, "strongest_harmonic_infrared_bands_[cm⁻¹,km/mol]": [[1017, 177], [1029, 145], [1146, 202], [2983, 213], [2992, 195]], "atoms_Å": "Si 0.000 0.000 0.000; C 0.399 2.452 1.265; N 0.925 1.366 0.474; C 2.366 1.323 0.448; H -0.689 2.441 1.244; H 0.741 3.413 0.863; H 0.732 2.395 2.310; H 2.793 1.232 1.456; H 2.771 2.238 -0.001; H 2.710 0.475 -0.145; C 0.707 -1.986 -1.808; N 0.633 -0.584 -1.486; C 0.936 0.287 -2.596; H -0.001 -2.263 -2.602; H 0.478 -2.587 -0.926; H 1.711 -2.262 -2.154; H 1.950 0.106 -2.975; H 0.239 0.136 -3.432; H 0.872 1.330 -2.287; C -2.938 -0.110 -1.887; C -2.666 -0.175 -0.401; O -1.542 0.604 -0.043; H -3.075 0.926 -2.204; H -2.106 -0.532 -2.452; H -3.842 -0.670 -2.135; H -3.520 0.215 0.159; H -2.526 -1.218 -0.088"}}, {"species": "NMe2", "name": "dimethylaminyl radical", "formula": "C2H6N", "smiles": "C[N]C", "spin": "doublet", "⟨S²⟩_in_ωB97M-V": 0.754}], "run_times": ["search over shapes, conformers and spins, with the learned potential OrbMol-v2, 3 runs (9 to 36 atoms): 11 to 253 s each on 4 vCPUs (AMD EPYC).", "PBE0-D3(BJ) relaxations and vibrations, in the DFT code (36 atoms): 259 s on 16 vCPUs (AMD EPYC).", "single points in four functionals, with PBE0's charges and bond orders, in the DFT code (36 atoms): 210 s on 16 vCPUs (AMD EPYC).", "PBE0-D3(BJ) relaxations and vibrations, in the DFT code (27 atoms): 501 s on 8 vCPUs (AMD EPYC).", "single points in four functionals, with PBE0's charges and bond orders, in the DFT code (27 atoms): 165 s on 8 vCPUs (AMD EPYC).", "PBE0-D3(BJ) relaxations and vibrations, in the DFT code (9 atoms): 16 s on 4 vCPUs (AMD EPYC).", "single points in four functionals, with PBE0's charges and bond orders, in the DFT code (9 atoms): 31 s on 4 vCPUs (AMD EPYC).", "CCSD(T) in a triple-zeta basis, and MP2 in a quadruple-zeta one, in the DFT code, 2 runs (27 to 36 atoms): 59 to 70 s each on one H200.", "CCSD(T) in a triple-zeta basis, and MP2 in a quadruple-zeta one, in the DFT code (9 atoms): 28 s on 8 vCPUs (AMD EPYC).", "PBE0-D3(BJ) single points of the two unrelaxed fragments, in the DFT code (27 atoms): 13 s on 8 vCPUs (AMD EPYC)."]}